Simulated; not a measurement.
{"formula": "Cu3ZrSe4", "space_group": "P-43m", "property": "optical response and colour of a metal", "method": {"name": "r²SCAN", "program": "dft", "known_error": "In our tests on 21 metals, its reflectance near 633 nm missed the measured one by 4 percentage points in the median, but by 19 to 28 in copper, TiN and AuAl₂, and in an earlier test by 38 in VN."}, "notes": ["The spectrum is that of independent particles, without local fields or spin–orbit coupling. The free electrons' damping isn't calculated, but taken as 0.1 eV. The transitions between bands are smeared by 0.1 eV, and their lifetimes, which would smooth peaks and dips, are left out.", "A reflectance is a flat surface's at normal incidence, and the colour is that of its mirror reflection in daylight. They and ε are means over polarisations. The film is free-standing and has that mean ε, and the sunlight is AM1.5G. The sphere is far smaller than the wavelength, and a value for a range is a mean over photon energy.", "r²SCAN puts the filled d bands of Cu too high, so any transitions from them begin too low, in a true metal by some tenths of an eV.", "The lowest plasmon is taken as the first energy at which ε₁ rises through zero with an ε₂ under 2, or under 5 if that zero is sharp. The strongest peak of energy loss can lie far higher. Over 8 eV ε₁ often grazes zero, so the plasmon can be many eV wide, and another zero could have counted. Its energy hasn't been tested against measurement."], "structure": {"cell": {"a": 5.705}, "sites": [["Cu", "3c", 0, 0.5, 0.5], ["Zr", "1b", 0.5, 0.5, 0.5], ["Se", "4e", 0.2434, 0.2434, 0.2434]], "relaxed_in": "r²SCAN", "starting_structure": "a calculated one from the Alexandria database"}, "values": {"unscreened_plasma_energy_of_free_electrons_eV": 2.19, "lowest_plasmon_eV": 15.18, "interband_onset_eV": null, "reflectance_percent": {"450 nm": 26, "550 nm": 18, "633 nm": 17, "650 nm": 17}, "permittivity_at_633_nm": {"ε1": 5.4, "ε2": 1.5}, "interband_ε2": {"0.5 eV": 12, "0.75 eV": 4.0, "1 eV": 2.6, "1.25 eV": 2.6, "1.5 eV": 1.3, "2 eV": 1.4, "3 eV": 3.2, "5 eV": 5.9}, "colour_CIELAB": {"L*": 50, "a*": 0, "b*": -14, "C*": 14}, "sunlight_absorbed_by_an_opaque_piece_percent": 77, "daylight_through_a_10_nm_film_percent": 88, "absorption_of_a_small_sphere_in_water_um2_per_um3": {"400 to 700 nm": 1.9, "700 to 1350 nm": 8.2}, "mean_interband_ε2_from_800_to_2500_nm": 3.5}, "ground_state": {"method": "r²SCAN", "program": "dft", "energy_above_hull_meV_per_atom": 88, "magnetic_order": "none"}, "notes_on_the_results": {"notes": ["The mean ε₁ first rises through zero at 1.00 eV, but with an ε₂ of 3.0 that is too damped to count as a plasmon. With such a loss a zero counts only if its width is under a fifth of its energy, and this one's width is 0.45 eV. The lowest zero that is sharp, or has little loss, is the plasmon at 15.18 eV.", "Up to 8 eV, the mean ε₂ of the transitions between bands has local peaks of 1.4 at 2.0 eV, 10 at 4.0 eV, 7.7 at 6.0 eV and 7.6 at 7.6 eV. It is already over 1 at 0.3 eV, the lowest energy that is looked at, so no onset is given. But it falls under 1 higher up. Counting only energies below 5 eV, it stays there longest from 2.05 eV, and that stretch ends at 2.83 eV. A clear window, in which it stays under 1 just above the plasmon, is looked for only where the plasmon lies under 5 eV.", "Between 0.5 and 5 eV, a small sphere of it in water absorbs with its most prominent peak at 0.85 eV, where its cross-section for each volume is 23 μm² per μm³ and ε is −2.6 + 3.8i. By 5 eV that cross-section has risen further, to 57. The sphere's plasmon needs ε₁ near −3.5 and a small ε₂."]}, "run_times": {"this_property": ["r²SCAN single point with independent-particle optics (8 atoms, 500 k-points, 125 bands, k·p interpolation between the k-points): 58 s on 4 vCPUs (AMD EPYC)."]}}